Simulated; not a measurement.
{"formula": "Ba4VN4", "space_group": "P-1", "property": "band gap under pressure", "method": {"name": "r²SCAN, from cells of slightly less and more volume with the shape and atoms relaxed, at 0 K", "program": "dft", "known_error": "In our tests of r²SCAN on nine mostly stiff crystals without moments, the gap's dE/d ln V was on average 1.0 eV from the measured one and its dE/dP 7 meV per GPa, though a soft crystal's error per GPa can be many times that."}, "caution": "The crystal's structure or ground state is in some doubt; see the notes after the results.", "structure": {"cell": {"a": 6.666, "b": 7.185, "c": 9.863, "alpha": 69.52, "beta": 75.48, "gamma": 69.77}, "sites": [["Ba", "2i", 0.0858, 0.2429, 0.4439], ["Ba", "2i", 0.1733, 0.1803, 0.0277], ["Ba", "2i", 0.3893, 0.6968, 0.8543], ["Ba", "2i", 0.4, 0.3012, 0.6585], ["V", "2i", 0.1768, 0.685, 0.2187], ["N", "2i", 0.0599, 0.0944, 0.7839], ["N", "2i", 0.1336, 0.4949, 0.1542], ["N", "2i", 0.245, 0.5538, 0.4046], ["N", "2i", 0.4143, 0.7601, 0.1027]], "relaxed_in": "r²SCAN", "starting_structure": "a calculated one from the Materials Project"}, "values": {"gap_slope_with_pressure_meV_per_GPa": 68.2, "gap_slope_with_log_volume_eV": -2.16, "least_direct_gap_slope_with_log_volume_eV": -1.41, "hydrostatic_bulk_modulus_GPa": 31.7}, "ground_state": {"method": "r²SCAN", "program": "dft", "energy_above_hull_meV_per_atom": 26, "band_gap_eV": 0.16, "magnetic_order": "none"}, "notes_on_the_results": {"notes": ["With 1% less and more volume (steps of 0.01 in ln V), and the shape and atoms relaxed, the pressure changes by +0.31 and −0.32 GPa, which is a bulk modulus of 31.7 GPa. Each 1% of volume changes a by 0.19%, b by 0.67% and c by 0.68%, and the angles too.", "The r²SCAN gap changes by +20 meV when squeezed and by −23 meV when stretched, so dE/d ln V is −2.16 eV and dE/dP is 68.2 meV per GPa.", "The least direct gap changes by +14 meV when squeezed and by −14 meV when stretched, so its dE/d ln V is −1.41 eV and its dE/dP is 44.4 meV per GPa.", "The remaining notes are on the crystal's structure and ground state.", "In r²SCAN, a gap as narrow as this crystal's is often half the real one, or less."]}, "run_times": {"this_property": ["r²SCAN relaxation in a fixed cell, 11 runs (18 atoms, 120 k-points): from 29 s (3 steps) to 67 s (6 steps) on 16 vCPUs (AMD EPYC), summing to 9.2 min.", "r²SCAN single point with band energies, 3 runs (18 atoms, 60 k-points, bands at 193 k-points): 23 to 25 s each on 16 vCPUs (AMD EPYC), summing to 71 s.", "Together these used 2.8 vCPU-hours."]}}